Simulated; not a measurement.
{"formula": "MgAg4Bi", "space_group": "F-43m", "property": "relaxed structure and formation energy", "method": {"name": "r²SCAN", "program": "our DFT code", "known_error": "On alloys and other crystals with few anions or none in our tests, it missed measured formation enthalpies by 0.05 eV per atom and volumes by 1.5% on average. Its competing phases and elements may have used any of our builds. Put on one zero, their energies agreed within 0.13 meV per atom in nine of ten, but about one magnetic run in fifty ended in another state."}, "notes": ["A learned potential took the relaxation's first steps, and DFT finished it. No distortion of lower symmetry was looked for, except any that an order of spins or orbitals brings, so the crystal may be unstable against one.", "The values with spin–orbit coupling rest on a further run, with no atom moved. All the others leave it out. In our tests on six compounds, our DFT code and VASP differed by 0.01 eV per atom on average in the coupling's effect on the formation energy.", "The hull is built from a list of measured and predicted phases of these elements, in the same method. Most of those were relaxed by a learned potential and then loosely by DFT, which in a few left the potential's cell as it was.", "In our tests the cohesive energies of 22 transition metals missed by 0.4 eV per atom on average, and a compound carries its elements' errors in proportion.", "Without spin–orbit coupling, which lowers free atoms of Tl, Pb, Bi and Po, the cohesive energy is too high.", "The states at the Fermi level are averaged over about 0.1 eV.", "The formation energy is relative to hcp Mg, fcc Ag and rhombohedral Bi.", "Our list of phases has no other structure of this formula, so none was compared."], "values": {"formation_energy_eV_per_atom": -0.006, "energy_above_hull_meV_per_atom": 85, "cohesive_energy_eV_per_atom": 2.58, "band_gap_eV": 0.0, "states_at_fermi_level_per_eV_per_atom": 0.4, "unenhanced_sommerfeld_coefficient_mJ_per_K2_per_mol_of_atoms": 0.94, "density_g_per_cm3": 9.0, "volume_Å3_per_atom": 20.44, "magnetic_order": "none", "formation_energy_with_spin_orbit_eV_per_atom": 0.007, "band_gap_with_spin_orbit_eV": 0.0, "states_at_fermi_level_with_spin_orbit_per_eV_per_atom": 0.41, "dimensions_of_bonding": 3, "is_polar": false, "nearest_neighbours_Å": {"Ag–Ag": 2.77, "Ag–Bi": 3.27, "Mg–Ag": 3.27}, "neighbours": {"Mg": "12 Ag at 3.27 Å and 4 Bi at 3.41 Å", "Ag": "6 Ag (3 at 2.77 and 3 at 2.80 Å), 3 Mg at 3.27 Å and 3 Bi at 3.27 Å [icosahedron]", "Bi": "12 Ag at 3.27 Å and 4 Mg at 3.41 Å"}, "lowest_mixture_of_other_formulas": [{"formula": "Ag", "share_of_atoms": 0.667}, {"formula": "Mg3Bi2", "space_group": "Ia-3", "share_of_atoms": 0.278, "formation_energy_eV_per_atom": -0.324, "structure_is_from": "the Materials Project"}, {"formula": "Bi", "share_of_atoms": 0.056}], "energy_above_that_mixture_meV_per_atom": 85}, "structure": {"cell": {"a": 7.886}, "sites": [["Mg", "4a", 0, 0, 0], ["Ag", "16e", 0.6257, 0.6257, 0.6257], ["Bi", "4c", 0.25, 0.25, 0.25]], "relaxed_in": "r²SCAN", "before_relaxation": {"source": "a calculated one from the Alexandria database", "space_group": "F-43m", "cell": {"a": 7.955}, "sites": [["Mg", "4a", 0, 0, 0], ["Ag", "16e", 0.6258, 0.6258, 0.6258], ["Bi", "4c", 0.25, 0.25, 0.25]]}}, "notes_on_the_results": {"notes": ["No lower state came from starting with parallel spins."]}, "run_times": {"relaxation_and_ground_state": ["The learned potential PET-MAD, first guess at the structure, which DFT may not use (6 atoms): 13 s on 4 vCPUs (AMD EPYC).", "Our DFT code, r²SCAN single point, 5 runs (6 atoms): from 7 s (4×4×4 k-mesh, spin-polarised) to 10 s (7×7×7 k-mesh, spin-polarised, light settings) on 4 vCPUs (Intel Xeon), summing to 43 s.", "Our DFT code, r²SCAN relaxation (6 atoms, 7×7×7 k-mesh, 4 steps): 9 s on 4 vCPUs (Intel Xeon).", "Our DFT code, r²SCAN single point with band energies (6 atoms, 7×7×7 k-mesh, bands at 72 k-points): 15 s on 4 vCPUs (Intel Xeon).", "Our DFT code, r²SCAN single point with density of states (6 atoms, 6×6×6 k-mesh, 12×12×12 k-mesh for the density of states): 13 s on 4 vCPUs (Intel Xeon).", "Our DFT code, r²SCAN+SOC single point with density of states (6 atoms, 6×6×6 k-mesh, 12×12×12 k-mesh for the density of states): 14 s on 16 vCPUs (Intel Xeon).", "Together these used 9.9 vCPU-minutes."]}}